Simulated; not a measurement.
{"formula": "La3Cu3Bi4", "space_group": "I-43d", "property": "point defect", "of": {"defect": "Cu vacancy"}, "method": {"name": "HSE06 supercell at one k-point, with the atoms held where r²SCAN+rVV10 left them after a search in PBEsol, and corrected for its size", "program": "VASP 6.6.1, with our DFT code for the band gap and the permittivities, our DFT code for the step to the valence-band top, and pydefect 0.10.1 for the correction", "known_error": "This sort of defect wasn't checked systematically, but donors' levels deeper than 0.1 eV were 0.3 eV from measured ones on average, and anion vacancies' 0.5 eV. Any check of this hybrid's levels against measurement, here or in the notes, used r²SCAN's step from the supercell's highest filled level to the valence-band top. None was repeated with the hybrid's own step, which is used here. That step is calculated in our DFT code, and is taken to be the same in VASP."}, "notes": ["A shallow level's depth isn't the hybrid's own, since the model takes its mass and permittivity from the study in r²SCAN.", "The remaining notes are on the crystal's structure and ground state.", "The ground state's band edges weren't searched for again with spin–orbit coupling, so its gap with that may be too wide. The ground state's two gaps alone don't show whether spin–orbit coupling has inverted the bands.", "With spin–orbit coupling a gap in r²SCAN+rVV10 is usually too narrow, unless the bands are inverted, so it needn't be nearer the real one than the gap without."], "caution": "Some of these results are doubtful; see the notes after them.", "values": {"host_band_gap_eV": 0.54, "stable_charges": [0, -1], "transition_levels": [{"charges": "0/-1", "above_valence_band_eV": 0.01, "below_conduction_band_eV": 0.52, "kind": "shallow acceptor"}]}, "structure": {"cell": {"a": 10.024}, "sites": [["La", "12a", 0.375, 0, 0.25], ["Cu", "12b", 0.875, 0, 0.25], ["Bi", "16c", 0.0805, 0.0805, 0.0805]], "relaxed_in": "r²SCAN+rVV10", "starting_structure": "a calculated one from the Materials Project"}, "ground_state": {"method": "r²SCAN+rVV10", "program": "our DFT code", "energy_above_hull_meV_per_atom": 8, "magnetic_order": "none"}, "notes_on_the_results": {"notes": ["Charges from +1 to −1 were calculated, in a supercell of 60 atoms whose images lie 10.0 Å apart. There, at one mean-value k-point, away from Γ, VASP relaxed five defect structures with PBEsol, and then, with r²SCAN+rVV10, the best at each charge that the defect held. A relaxation stops, often at its first step in the second functional, once it is predicted to gain under 4 meV more in the first or 8 meV in the second, and that gain is counted. One that runs out of steps may have up to 50 meV left. The size correction (after Kumagai and Oba) uses a static permittivity of 28, from our DFT code's perturbation theory with r²SCAN. That functional gives this crystal a direct gap of only 0.49 eV, so the permittivity is a rough one, from a coarse k-mesh that avoids the points of high symmetry.", "VASP then ran HSE06 on two of the defect's structures and on the perfect cell, with the atoms held. Those are the states that were stable in r²SCAN or might become so, and the hybrid hasn't tested any other charge. The valence-band top is the perfect cell's highest level, moved by HSE06's own step from its k-point to the true top, and the gap of 0.5 eV is HSE06's by our DFT code. These values leave out spin–orbit coupling, which narrows the ground state's gap by 0.21 eV. The step from the perfect cell's highest filled level to the valence-band top is 0.19 eV, by two HSE06 runs in our DFT code on r²SCAN+rVV10's structures: the perfect supercell at its one k-point, and the crystal's own cell on a k-mesh. Having only one k-point shifts that level, usually downwards through the exact exchange, and counting the step from it cancels that error.", "As the Fermi level rises through the gap, the defect's charge goes from 0 to −1. (0/−1) is shallow: no deeper state of its hole was found, and a hydrogen-like model with a calculated band mass of 0.84 free-electron masses binds it by roughly 0.015 eV. No positive state was found to be stable in the gap.", "Counting from the valence-band top, the study from r²SCAN+rVV10's energies, in the same gap, has (0/−1) shallow, about 0.015 eV from the valence-band top by a hydrogen-like model.", "At a charge of −1, its 4 nearest Bi (at first 2.79 Å away) move by under 0.05 Å on average, and its 4 nearest La (at first 3.07 Å away) move about 0.1 Å inwards.", "In HSE06 some of the charge is in a band at a charge of 0, so that state is left out.", "Much of the conduction-band bottom lies on La, whose 4f levels r²SCAN+rVV10 misplaces, so the defect's levels are less sure than usual.", "These further numbers aren't settled. A state at a charge of 0 isn't counted, since some of the charge is in a band. If it is counted, then by HSE06's own states, at 0 and −1, (0/−1) lies 0.03 eV above the valence-band top. The energy of so spread a hole depends on the cell. At its one k-point, the perfect crystal's highest filled level lies 0.19 eV below the valence-band top, and the hole gains up to 0.09 eV by exchange with itself.", "The remaining notes are on the crystal's structure and ground state.", "In r²SCAN+rVV10, a gap as narrow as this crystal's is often half the real one, or less."]}, "run_times": {"this_property": ["Our DFT code, r²SCAN single point, 2 runs (20 atoms): 20 s (3×3×3 k-mesh) and 39 s (5×5×5 k-mesh) on 4 vCPUs (AMD EPYC).", "Our DFT code, r²SCAN single point with band energies (20 atoms, 4×4×4 k-mesh, bands at 20 k-points): 22 s on 16 vCPUs (AMD EPYC).", "Our DFT code, r²SCAN single point with band energies, 2 runs (20 atoms): 52 s (4×4×4 k-mesh, bands at 9 k-points) and 57 s (32 k-points, bands at 4 k-points) on 4 vCPUs.", "Our DFT code, HSE06 single point with band energies (20 atoms, 3×3×3 k-mesh, bands at 1 k-point): 3.3 min on 16 vCPUs (AMD EPYC).", "Our DFT code, r²SCAN DFPT permittivity and Born charges with their ground state (20 atoms, 3×3×3 k-mesh): 76 s on one H100 GPU.", "Our DFT code, r²SCAN DFPT Γ-point phonons with their ground state (20 atoms, 3×3×3 k-mesh): 2.3 min on one H100 GPU.", "pydefect, finite-size charge corrections, 5 runs: 2 to 3 s each on 4 vCPUs (AMD EPYC), summing to 11 s.", "Our DFT code, HSE06 single point of the perfect supercell for the step to the valence-band top (60 atoms, 1 k-point): 28 s on 16 vCPUs (Intel Xeon).", "Our DFT code, HSE06 single point with band edges for the step to the valence-band top (20 atoms, 64 k-points): 50 s on 16 vCPUs (Intel Xeon).", "Its runs, timed or not, include those on the perfect crystal, and the semilocal search for the defect's structures."]}}